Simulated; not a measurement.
{"material": "amorphous As₃₆In₇Se₅₇", "family": "selector and phase-change alloys", "design": {"base": "Se", "second": "As", "second_percent": 36, "third": "In", "third_percent": 7, "fourth": null, "fourth_percent": 0}, "nominal_atomic_percent": {"As": 36.0, "In": 7.0, "Se": 57.0}, "method": "One cell of this glass, which learned potentials quenched from the melt and DFT then relaxed. One cell's values scatter about the glass's. The melts were cooled under a load, which was chosen to bring six trial glasses near their measured densities. So fast a quench leaves more disorder than a real glass has, and the composition may really crystallise or unmix. VASP then calculated the cells in r²SCAN+rVV10 at one k-point, without spin. A cell counts as relaxed if no force is over 0.15 eV/Å. A learned potential proposes how the ions follow a strain or a field, and directions in which it slides are pinned. That can leave one cell's modulus a fifth too high. The moduli are Voigt's averages, an upper bound. Neighbours are counted within 0.4 Å of the sum of their covalent radii but not across four-membered rings, and their means are over the atoms. The mean bond length averages each kind of bond's median. The formation energy is from the elements' crystals and molecules, whose runs had their own cutoff and k-meshes, with no correction. The electrons' responses are plain r²SCAN's. The spectrum is of independent electrons on a finer mesh, with the empty bands raised by HSE06's shift. Tauc's line is fitted where α is 100,000 to 400,000 per cm. The index is at 1550 nm, from that spectrum alone. The index leaves out the defects' absorption, below the Tauc gap or under 0.25 eV in r²SCAN. A nearly gapless cell's index can be a fifth from the others'.", "check_against_measurements": {"summary": "Against measurements on chalcogenide films and glasses, this method's mean error, and its root-mean-square error in a change, were: density 3% low and 4% (32 cases, and 1 with no value); Young's modulus 14% low and 20% (32 cases); index 7% high and 11% (18 cases); dielectric constant κ 4% high and 24% (8 cases, and 2 with no value); Tauc gap 22% low and 29% (27 cases). Over amorphous materials of all sorts, they were 1% high and 2% for 50 bond lengths, and 1% high and 13% for 53 coordination numbers. Between like materials the Tauc gap did no better than predicting no change. There were too few cases to judge dielectric constant κ. No formation energy or thermal conductivity was compared.", "properties": {"density": {"bar": "met", "least_change_taken_as_resolved": "10%"}, "Young's modulus": {"bar": "missed, with an error in a change of 20%, against a bar of 13% and 44% for predicting no change", "least_change_taken_as_resolved": "22%"}, "refractive index": {"bar": "missed, with an error in a change of 11%, against a bar of 3.5% and 22% for predicting no change", "least_change_taken_as_resolved": "13%"}, "mean bond length": {"bar": "missed, with an error in a change of 2.7% among films, against a bar of 2% and 22% for predicting no change", "least_change_taken_as_resolved": "4%"}, "mean coordination number": {"bar": "missed, with an error in a change of 13% (15% among films), against a bar of 10% and 69% for predicting no change", "least_change_taken_as_resolved": "17%"}}, "failed": {"Tauc gap, between like materials": "an error in a change of 29%, against a bar of 9% and 24% for predicting no change"}}, "atoms_in_the_cell": {"As": 37, "In": 7, "Se": 58}, "density_g_per_cm3": 4.504, "youngs_modulus_gpa": 16.341, "mean_coordination": 2.588, "mean_bond_length_angstrom": 2.476, "formation_energy_ev_per_atom": -0.116, "static_dielectric_constant": 12.632, "refractive_index": 2.828, "tauc_gap_ev": 1.575, "bulk_modulus_gpa": 13.52, "shear_modulus_gpa": 6.292, "electronic_dielectric_constant": 7.718, "hse06_gap_between_levels_at_gamma_ev": 1.718, "failures": [], "structure_from_the_learned_potential": {"cubic_cell_side_angstrom": 14.323, "positions_angstrom": {"As": [[10.612, 8.891, 5.825], [9.099, 12.149, 5.079], [4.66, 4.605, 2.253], [1.313, 7.715, 9.766], [9.968, 8.157, 10.535], [10.378, 4.603, 9.593], [6.025, 4.021, 11.098], [10.833, 13.958, 5.335], [10.131, 0.874, 13.305], [8.799, 6.356, 11.892], [9.913, 1.92, 2.73], [13.09, 3.08, 11.706], [0.968, 3.164, 7.841], [14.184, 11.428, 2.181], [9.464, 11.72, 7.575], [6.768, 1.19, 0.781], [13.913, 11.112, 9.533], [1.56, 0.183, 2.885], [4.949, 12.571, 6.899], [3.792, 5.981, 7.935], [1.62, 6.609, 6.874], [13.796, 13.782, 8.15], [13.363, 9.416, 11.285], [12.724, 6.444, 3.522], [2.867, 9.873, 2.311], [7.156, 9.617, 6.318], [0.254, 6.531, 13.899], [13.691, 14.024, 10.673], [5.44, 7.441, 12.408], [9.171, 5.181, 4.607], [11.119, 11.896, 12.268], [5.514, 10.271, 14.275], [11.641, 4.955, 13.702], [8.059, 1.99, 8.045], [10.991, 7.533, 2.079], [3.188, 1.897, 2.04], [1.971, 14.001, 8.476]], "In": [[7.782, 11.009, 11.435], [4.406, 2.306, 8.666], [13.568, 0.823, 5.007], [6.42, 2.502, 4.417], [5.014, 6.841, 4.868], [6.759, 0.402, 11.49], [2.81, 4.242, 13.768]], "Se": [[0.622, 9.482, 8.193], [0.925, 4.53, 5.856], [11.136, 1.73, 11.204], [3.134, 1.689, 14.008], [2.532, 12.274, 6.948], [2.472, 5.428, 1.753], [8.173, 3.721, 2.73], [1.344, 8.974, 11.801], [10.488, 13.913, 7.733], [7.16, 5.94, 10.188], [0.748, 13.377, 0.962], [8.541, 0.084, 2.055], [1.563, 11.198, 3.865], [4.132, 8.262, 14.251], [3.904, 11.683, 1.086], [1.25, 12.435, 10.729], [8.646, 13.293, 10.519], [12.838, 8.159, 5.208], [12.879, 12.696, 4.951], [5.244, 0.69, 2.686], [6.358, 3.65, 7.661], [5.431, 10.427, 7.815], [10.404, 10.506, 4.015], [7.808, 0.904, 5.892], [10.52, 6.792, 8.587], [9.948, 3.398, 7.501], [2.916, 4.351, 9.448], [3.686, 7.853, 9.411], [6.194, 13.647, 13.828], [9.171, 7.36, 3.63], [8.073, 9.196, 9.564], [5.345, 5.071, 13.262], [13.567, 4.658, 0.793], [1.168, 5.248, 12.064], [13.145, 1.709, 7.402], [11.449, 10.386, 7.56], [7.589, 7.79, 13.411], [2.599, 7.751, 5.05], [4.364, 4.091, 4.652], [12.812, 4.507, 9.776], [9.496, 10.506, 13.321], [11.653, 13.522, 13.967], [6.872, 7.277, 6.634], [4.516, 0.328, 10.218], [11.488, 4.616, 4.458], [0.679, 1.66, 11.03], [5.31, 12.134, 4.53], [2.498, 1.592, 6.773], [0.883, 9.576, 0.974], [9.981, 5.725, 0.908], [5.231, 10.871, 11.969], [13.106, 10.818, 13.163], [0.075, 2.137, 3.068], [7.86, 2.767, 11.828], [11.161, 2.3, 0.689], [12.4, 7.167, 13.075], [6.051, 6.531, 2.522], [5.915, 9.879, 4.237]]}}, "structure_relaxed_by_dft": {"cubic_cell_side_angstrom": 14.434, "positions_angstrom": {"As": [[10.787, 8.992, 5.902], [9.321, 12.273, 4.949], [4.671, 4.775, 2.226], [1.282, 7.782, 9.912], [10.009, 8.07, 10.508], [10.355, 4.459, 9.596], [6.073, 3.896, 11.246], [11.079, 14.073, 5.346], [10.178, 0.885, 13.397], [8.835, 6.299, 11.927], [9.94, 2.068, 2.721], [13.124, 3.077, 11.839], [0.988, 3.2, 7.964], [14.399, 11.574, 2.113], [9.505, 11.833, 7.487], [6.74, 1.249, 0.848], [13.999, 11.204, 9.703], [1.616, 0.224, 2.862], [5.035, 12.664, 7.065], [3.779, 6.052, 8.065], [1.585, 6.681, 7.038], [13.967, 13.856, 8.257], [13.451, 9.512, 11.456], [12.797, 6.524, 3.514], [2.876, 9.797, 2.31], [7.126, 9.7, 6.259], [0.235, 6.567, 14.059], [13.843, 14.142, 10.78], [5.494, 7.407, 12.336], [9.216, 5.326, 4.631], [11.206, 11.986, 12.407], [5.601, 10.222, 14.307], [11.69, 5.094, 13.823], [8.178, 1.872, 7.947], [11.054, 7.642, 2.07], [3.223, 1.985, 2.044], [2.03, 14.081, 8.582]], "In": [[7.908, 11.057, 11.473], [4.49, 2.328, 8.672], [13.685, 0.885, 5.071], [6.449, 2.597, 4.59], [4.97, 6.831, 4.993], [6.846, 0.353, 11.674], [2.719, 4.236, 13.829]], "Se": [[0.609, 9.596, 8.355], [0.933, 4.592, 5.991], [11.21, 1.658, 11.295], [3.261, 1.702, 14.125], [2.618, 12.385, 7.008], [2.472, 5.525, 1.67], [8.142, 3.824, 2.813], [1.316, 9.034, 11.96], [10.604, 13.994, 7.753], [7.168, 5.8, 10.249], [0.889, 13.551, 0.908], [8.579, 0.218, 2.073], [1.671, 11.277, 3.806], [4.1, 8.325, 14.085], [4.058, 11.576, 1.172], [1.275, 12.534, 10.849], [8.799, 13.407, 10.695], [12.978, 8.166, 5.263], [13.108, 12.807, 4.987], [5.254, 0.764, 2.78], [6.453, 3.552, 7.452], [5.437, 10.452, 7.839], [10.688, 10.598, 4.047], [8.001, 0.849, 5.777], [10.324, 6.631, 8.542], [10.077, 3.295, 7.46], [3.073, 4.359, 9.598], [3.668, 7.904, 9.579], [6.229, 13.758, 14.044], [9.214, 7.486, 3.628], [8.129, 9.206, 9.591], [5.249, 5.093, 13.258], [13.589, 4.715, 0.846], [1.015, 5.239, 12.159], [13.357, 1.713, 7.535], [11.554, 10.577, 7.567], [7.609, 7.743, 13.435], [2.578, 7.851, 5.234], [4.303, 4.173, 4.59], [12.768, 4.56, 9.933], [9.643, 10.45, 13.334], [11.651, 13.622, 14.139], [6.948, 7.346, 6.613], [4.638, 0.382, 10.307], [11.517, 4.703, 4.448], [0.653, 1.728, 11.13], [5.728, 12.36, 4.743], [2.518, 1.594, 6.892], [0.88, 9.675, 0.907], [10.006, 5.837, 0.902], [5.352, 11.086, 12.07], [13.235, 10.986, 13.31], [0.104, 2.162, 3.092], [7.853, 2.735, 12.242], [11.2, 2.364, 0.663], [12.499, 7.365, 13.404], [5.932, 6.771, 2.579], [5.783, 10.071, 4.263]]}}, "run_times": ["melt and quench on a learned NEP in LAMMPS, and an anneal on PET-MAD-S 1.6, 6 runs (98 to 102 atoms): 1,173 to 1,727 s each on 4 vCPUs (AMD EPYC).", "r²SCAN+rVV10 relaxation in VASP, 6 runs (98 to 102 atoms): 370 to 1,596 s each on 16 vCPUs (AMD EPYC, Intel Xeon).", "r²SCAN response to a field in VASP, 4 runs (98 to 102 atoms): 1,852 to 2,318 s each on 16 vCPUs (AMD EPYC).", "r²SCAN+rVV10 force constants in VASP, 4 runs (98 to 102 atoms): 454 to 1,178 s each on 16 vCPUs (AMD EPYC, Intel Xeon).", "r²SCAN+rVV10 elastic constants in VASP, 6 runs (98 to 102 atoms): 472 to 1,207 s each on 16 vCPUs (AMD EPYC, Intel Xeon).", "HSE06 levels in VASP, 4 runs (98 to 102 atoms): 189 to 300 s each on 16 vCPUs (AMD EPYC, Intel Xeon).", "r²SCAN optical spectrum in VASP, 4 runs (98 to 102 atoms): 477 to 666 s each on 16 vCPUs (AMD EPYC)."]}